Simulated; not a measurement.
{"formula": "SrCu2O2", "space_group": "I4_1/amd", "property": "relaxed structure and ground state", "method": {"name": "SCAN", "program": "VASP 6.6.1", "in_general": "The crystal is relaxed with density functional theory in VASP, a plane-wave PAW code, using SCAN, a meta-GGA functional, with spin. DFT starts from a learned potential's guess (PET-MAD or PET-OMat) where that lies near the starting structure, and from the starting structure too where the guess goes far. A few collinear magnetic orders are tried wherever a moment survives, and the relaxation keeps the starting symmetry unless such an order lowers it. All this is at 0 K, for perfectly ordered crystals, without zero-point energy, spin–orbit coupling, a Hubbard U or long-range dispersion forces. VASP gives the energies, forces and stresses, and our own optimiser moves the atoms and the cell, with the stress corrected for the finite cutoff."}, "structure": {"origin_choice": 2, "cell": {"a": 5.434, "c": 9.787}, "sites": [["Sr", "4a", 0, 0.75, 0.125], ["Cu", "8d", 0, 0, 0.5], ["O", "8e", 0, 0.25, 0.1249]], "relaxed_in": "SCAN", "starting_structure": "a calculated one from the Materials Project", "before_relaxation": {"space_group": "I4_1/amd", "origin_choice": 2, "cell": {"a": 5.451, "c": 9.829}, "sites": [["Sr", "4a", 0, 0.75, 0.125], ["Cu", "8d", 0, 0, 0.5], ["O", "8e", 0, 0.25, 0.1248]]}}, "values": {"volume_Å3_per_atom": 14.45, "density_g_per_cm3": 5.67, "formation_energy_eV_per_atom": -1.531, "band_gap_eV": 2.08, "least_direct_gap_eV": 2.08, "magnetic_order": "none"}, "notes_on_the_results": {"notes": ["Relaxed SrCu₂O₂: space group I4_1/amd, 10 atoms in the primitive cell, 14.45 Å³ per atom, 5.67 g/cm³", "Neighbours: Sr has 6 O (2 at 2.45 and 4 at 2.72 Å) [SrO₆ octahedron, uneven bonds]. Cu has 2 O at 1.83 Å (180° apart) and 2 Cu at 2.72 Å. O has 2 Cu at 1.83 Å (96° apart) and 3 Sr (1 at 2.45 and 2 at 2.72 Å). The shortest Sr–Cu distance is 3.27 Å and Sr–Sr 3.66 Å.", "Formation energy: −1.531 eV per atom, from fcc Sr (space group Fm-3m, ferromagnetic in SCAN, unlike the real metal), fcc Cu (space group Fm-3m) and O₂ molecules.", "Magnetism: no moments survive from a start with parallel spins.", "Band gap (SCAN): 2.08 eV, direct, at Γ."]}, "run_times": {"this_calculation": ["VASP, SCAN single point, 2 runs (10 atoms): 4.0 min (32 k-points, spin-polarised, light settings) and 6.2 min (147 k-points) on 4 vCPUs (AMD EPYC).", "The learned potential PET-OMat, finite-difference Hessian to precondition DFT's relaxation (10 atoms): 8 s on 4 vCPUs (AMD EPYC).", "VASP, SCAN relaxation (10 atoms, 32 k-points, 3 steps): 3.9 min on 16 vCPUs (Intel Xeon).", "VASP, SCAN single point with band energies (10 atoms, 75 k-points, bands at 64 k-points): 5.4 min on 16 vCPUs (AMD EPYC).", "Together these used 3.2 vCPU-hours."]}}